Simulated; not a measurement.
{"formula": "LaBiCu2O2Se2", "space_group": "P4mm", "property": "point defect", "of": {"defect": "Mg on La's site"}, "method": {"name": "HSE06 supercell at one k-point, with the atoms held where r²SCAN left them after a search in PBEsol, and corrected for its size", "program": "VASP 6.6.1, with our DFT code for the band gap and the permittivities, and pydefect 0.10.1 for the correction"}, "notes": ["Charges from +1 to −1 were calculated, in a supercell of 64 atoms whose images lie 11.3 Å apart. There, at one mean-value k-point, away from Γ, VASP relaxed eight defect structures with PBEsol, and then, with r²SCAN, the best at each charge that the defect held. A relaxation stops, often at its first step in the second functional, once it is predicted to gain under 4 meV more in the first or 8 meV in the second, and that gain is counted. One that runs out of steps may have up to 50 meV left. The size correction (after Kumagai and Oba) uses a static permittivity of 23 to 63 by axis, from our DFT code's perturbation theory with r²SCAN. That functional gives this crystal a direct gap of only 0.48 eV, so the permittivity is a rough one, from a coarse k-mesh that avoids the points of high symmetry.", "Only the nearest neighbours are listed, so longer bonds may be left out.", "A shallow level's depth isn't the hybrid's own, since the model takes its mass and permittivity from the study in r²SCAN.", "The remaining notes are on the crystal's structure and ground state.", "r²SCAN binds monovalent Cu in oxides too weakly against divalent Cu and the metal, by about 0.1 eV for each Cu atom in our test against measurement. So it makes Cu₂O unstable against CuO and Cu, though the real one is stable.", "The ground state's two gaps alone don't show whether spin–orbit coupling has inverted the bands.", "r²SCAN puts Cu's and Ag's filled d levels too high, so such a compound's gap is typically 0.6 to 1.1 eV too narrow, and can close.", "With spin–orbit coupling a gap in r²SCAN is usually too narrow, unless the bands are inverted, so it needn't be nearer the real one than the gap without."], "caution": "Some of these results are doubtful; see the notes after them.", "values": {"host_band_gap_eV": 1.01, "stable_charges": [0, -1], "transition_levels": [{"charges": "0/-1", "above_valence_band_eV": 0.01, "below_conduction_band_eV": 1.0, "kind": "shallow acceptor"}]}, "structure": {"cell": {"a": 3.994, "c": 8.902}, "sites": [["La", "1a", 0, 0, 0], ["Bi", "1b", 0.5, 0.5, 0.2795], ["Cu", "2c", 0.5, 0, 0.6483], ["O", "2c", 0.5, 0, 0.1498], ["Se", "1a", 0, 0, 0.4843], ["Se", "1b", 0.5, 0.5, 0.8223]], "relaxed_in": "r²SCAN", "starting_structure": "a calculated one from the Open Quantum Materials Database"}, "ground_state": {"method": "r²SCAN", "program": "our DFT code", "energy_above_hull_meV_per_atom": 8, "magnetic_order": "none"}, "notes_on_the_results": {"notes": ["VASP then ran HSE06 on two of the defect's structures and on the perfect cell, with the atoms held. Those are the states that were stable in r²SCAN or might become so, and the hybrid hasn't tested any other charge. The valence-band top is the perfect cell's highest level, moved by r²SCAN's step from its k-point to the true top, and the gap of 1.0 eV is HSE06's by our DFT code. These values leave out spin–orbit coupling, which narrows the ground state's gap by 0.22 eV.", "As the Fermi level rises through the gap, the defect's charge goes from 0 to −1. (0/−1) is shallow: no deeper state of its hole was found, and a hydrogen-like model with a calculated band mass of 1.5 free-electron masses binds it by roughly 0.01 eV. No positive state was found to be stable in the gap.", "Counting from the valence-band top, the study from r²SCAN's energies, in the same gap, has (0/−1) shallow, about 0.01 eV from the valence-band top by a hydrogen-like model.", "At a charge of −1, it has 4 O at 2.00 Å, where La had 4 O at 2.40 Å and 4 Se at 3.24 Å (of which 4 Se are now 3.76 Å away), and lies 0.9 Å off the site.", "In HSE06 some of the charge is in a band at a charge of 0, so that state is left out.", "These further numbers aren't settled. A state at a charge of 0 isn't counted, since some of the charge is in a band. If it is counted, then by HSE06's own states, at 0 and −1, (0/−1) lies 0.16 eV above the valence-band top. The energy of so spread a hole depends on the cell. At its one k-point, the perfect crystal's highest filled level lies 0.06 eV below the valence-band top, and the hole gains up to 0.12 eV by exchange with itself."], "on_the_method": {"known_error": "Only two deep acceptors' levels were checked, which were 0.06 and 0.13 eV deeper than measured."}}, "run_times": {"this_property": ["Our DFT code, r²SCAN single point, 2 runs (8 atoms): 7 s (64 k-points) and 7 s (294 k-points) on 4 vCPUs (AMD EPYC).", "Our DFT code, HSE06 single point with band energies (8 atoms, 147 k-points, bands at 1 k-point): 56 s on 16 vCPUs (AMD EPYC).", "Our DFT code, r²SCAN single point with band energies (8 atoms, 128 k-points, bands at 4 k-points): 9 s on 4 vCPUs (AMD EPYC).", "Our DFT code, r²SCAN DFPT permittivity and Born charges with their ground state (8 atoms, 64 k-points): 4.7 min on 4 vCPUs (AMD EPYC).", "Our DFT code, r²SCAN DFPT Γ-point phonons with their ground state (8 atoms, 64 k-points): 21 min on 4 vCPUs (AMD EPYC).", "pydefect, finite-size charge corrections, 8 runs: 2 to 3 s each on 4 vCPUs, summing to 19 s.", "Its runs, timed or not, include those on the perfect crystal, and the semilocal search for the defect's structures."]}}